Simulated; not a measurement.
{"formula": "Na5PuO5", "space_group": "C2/m", "property": "band gap", "method": {"name": "HSE06, without phonons or spin–orbit coupling", "program": "dft", "known_error": "We have no test on such magnets, and in our tests on four magnetic dioxides of actinides HSE06 missed the measured gap by 0.3 eV on average."}, "notes": ["Whether the gap is direct is judged in the zone of the magnetic cell, which is twice as large as the crystal's primitive cell and folds its bands.", "Spin–orbit coupling, which is left out, splits a partly filled f shell, and may change this gap markedly.", "The remaining notes are on the crystal's structure and ground state.", "A partly filled 5f shell has several states in r²SCAN, and a calculation can end in one that is up to 0.1 eV per atom above the lowest, with another gap and another ranking of the magnetic orders.", "r²SCAN puts the filled 5f levels of plutonium too high and the empty ones too low, so the real gap may be much wider than r²SCAN's, as it was by 1.5 to 2 eV in our tests of three dioxides.", "r²SCAN can choose the wrong magnetic order, or give one to a crystal that really has none."], "caution": "The crystal's structure or ground state is in some doubt; see the notes after the results.", "values": {"band_gap_eV": 3.16, "gap_type": "indirect, but nearly direct", "least_direct_gap_eV": 3.19, "band_gap_with_spin_orbit_eV": null}, "structure": {"cell": {"a": 10.881, "b": 4.585, "c": 6.536, "beta": 108.75}, "sites": [["Na", "2a", 0, 0, 0], ["Na", "4i", 0.301, 0, 0.1709], ["Na", "4i", 0.321, 0, 0.6437], ["Pu", "2c", 0, 0, 0.5], ["O", "2d", 0, 0.5, 0.5], ["O", "4i", 0.1384, 0, 0.3384], ["O", "4i", 0.1501, 0, 0.8044]], "relaxed_in": "r²SCAN", "starting_structure": "a calculated one from the Open Quantum Materials Database"}, "ground_state": {"method": "r²SCAN", "program": "dft", "energy_above_hull_meV_per_atom": 0, "band_gap_eV": 1.37, "band_gap_with_spin_orbit_eV": 1.26, "magnetic_order": "antiferromagnetic"}, "notes_on_the_results": {"notes": ["HSE06 with spin–orbit coupling isn't set up here for magnets. The change that the coupling makes in r²SCAN would leave a gap of 3.04 eV, but what it does to this partly filled shell there needn't hold in HSE06.", "The remaining notes are on the crystal's structure and ground state.", "The ground state's moments on plutonium are the spins alone, without the orbital moments that spin–orbit coupling brings. The real moments on plutonium, and their order, may be quite different, or they may vanish."]}, "run_times": {"this_property": ["HSE06 single point with band energies, 2 runs (22 atoms, 32 k-points, bands at 5 k-points, spin-polarised): 8.0 to 11 min each on 16 vCPUs.", "PBEsol+U single point, 2 runs (22 atoms, 12 k-points, spin-polarised): 15 to 21 s each on 4 vCPUs (Intel Xeon).", "PBEsol+U search for the lowest filling of the orbitals (22 atoms, 12 k-points, spin-polarised, light settings): 47 s on 4 vCPUs (Intel Xeon).", "Together these used 5.2 vCPU-hours."]}}